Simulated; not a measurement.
{"formula": "Sr2Nb2O7", "space_group": "Cmc2_1", "property": "electronic permittivity and Born charges", "method": {"name": "HSE06 perturbation theory, with the ions held, on the structure from r²SCAN", "program": "dft", "known_error": "In our tests of HSE06 on 19 crystals without moments, the electronic permittivity was typically 2% from the measured one, and at worst 35% too low."}, "notes": ["The indices and the reflectance, at normal incidence, hold well below the gap and above the vibrations, and the polarisability is by Clausius and Mossotti's relation. A single permittivity is a mean over directions, and the single index and the reflectance follow from the mean electronic permittivity. The principal indices are listed lowest first, and the birefringence is their spread.", "Tensors have x along a and y in the plane of a and b, and a Born tensor is that of the atom at its site's listed position, with a row for each direction of the field. An element's sites are numbered in the structure's order.", "The structure's stability wasn't tested in HSE06.", "The remaining notes are on the crystal's structure and ground state.", "In a wide-gap oxide of Ti, V, Nb, Ta, Mo or W, the gap in r²SCAN is typically 0 to 15% below the measured edge of absorption, by our tests."], "structure": {"cell": {"a": 3.961, "b": 26.88, "c": 5.736}, "sites": [["Sr", "4a", 0, 0.0515, 0], ["Sr", "4a", 0, 0.2078, 0.4339], ["Nb", "4a", 0, 0.3383, 0.4677], ["Nb", "4a", 0, 0.4419, 0.9989], ["O", "4a", 0, 0.0486, 0.5265], ["O", "4a", 0, 0.1508, 0.0029], ["O", "4a", 0, 0.2855, 0.6798], ["O", "4a", 0, 0.3001, 0.2056], ["O", "4a", 0, 0.3895, 0.7947], ["O", "4a", 0, 0.4073, 0.3027], ["O", "4a", 0, 0.4924, 0.752]], "relaxed_in": "r²SCAN", "starting_structure": "a measured one from the Crystallography Open Database"}, "values": {"electronic_permittivity": 4.1, "refractive_index": 2.03, "principal_refractive_indices": [1.968, 2.034, 2.072], "birefringence": 0.104, "reflectance_below_the_gap": 0.115, "electronic_polarisability_Å3_per_formula_unit": 18.5, "electronic_permittivity_tensor": [[4.29, 0, 0], [0, 3.87, 0], [0, 0, 4.14]], "born_charges_e": [{"site": "Sr1", "mean": 2.45, "tensor": [[2.56, 0, 0], [0, 2.18, -0.06], [0, -0.3, 2.6]]}, {"site": "Sr2", "mean": 2.75, "tensor": [[2.58, 0, 0], [0, 2.85, 0.29], [0, 0, 2.81]]}, {"site": "Nb1", "mean": 6.52, "tensor": [[7.37, 0, 0], [0, 6.18, -0.07], [0, -0.69, 6.0]]}, {"site": "Nb2", "mean": 6.73, "tensor": [[7.47, 0, 0], [0, 5.57, -0.65], [0, -0.01, 7.14]]}, {"site": "O1", "mean": -2.92, "tensor": [[-5.77, 0, 0], [0, -1.31, -0.05], [0, 0.04, -1.69]]}, {"site": "O2", "mean": -2.88, "tensor": [[-5.71, 0, 0], [0, -1.59, 0.02], [0, -0.07, -1.32]]}, {"site": "O3", "mean": -2.48, "tensor": [[-1.81, 0, 0], [0, -2.97, 0.93], [0, 1.1, -2.66]]}, {"site": "O4", "mean": -2.21, "tensor": [[-1.5, 0, 0], [0, -2.15, -1.02], [0, -1.1, -2.98]]}, {"site": "O5", "mean": -2.38, "tensor": [[-1.36, 0, 0], [0, -2.76, -1.52], [0, -1.72, -3.02]]}, {"site": "O6", "mean": -2.9, "tensor": [[-1.88, 0, 0], [0, -3.12, 1.64], [0, 1.64, -3.68]]}, {"site": "O7", "mean": -2.68, "tensor": [[-1.95, 0, 0], [0, -2.87, 1.41], [0, 1.55, -3.2]]}]}, "measured": ["Measured: refractive index 2.17 (at 589 nm, greatest principal value)."], "ground_state": {"method": "r²SCAN", "program": "dft", "energy_above_hull_meV_per_atom": 0, "magnetic_order": "none"}, "notes_on_the_results": {"notes": ["The field's k-mesh was a little too coarse. So the response is corrected by two thirds of the change that r²SCAN shows from that mesh to a converged one, since HSE06's electronic permittivity changed by about that share in our tests. Uncorrected, its mean is 4.08."]}, "run_times": {"this_property": ["HSE06 single point (22 atoms, 15 k-points): 94 s on 16 vCPUs (Intel Xeon).", "HSE06 DFPT permittivity and Born charges with their ground state (22 atoms, 15 k-points): 10 min on 16 vCPUs (Intel Xeon).", "r²SCAN DFPT permittivity and Born charges with their ground state, 2 runs (22 atoms): 69 s (15 k-points) and 4.2 min (40 k-points, 120-point k-mesh for the field's response in a reduced basis) on 16 vCPUs (Intel Xeon).", "Together these used 4.6 vCPU-hours."]}}